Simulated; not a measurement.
{"formula": "La4GeBiTe2", "space_group": "P2/m", "property": "electric field gradients and quadrupole couplings", "method": {"name": "r²SCAN+rVV10", "program": "dft", "known_error": "In our tests on 74 crystals, 83 quadrupole couplings of various elements lay typically 10% from the measured ones, and within 25% four times in five, though small ones can be far off."}, "notes": ["The gradients are for atoms at rest. Vzz is the tensor's principal value of largest size. A coupling is the size of eQVzz/h, for the isotope's tabulated quadrupole moment Q (Stone, IAEA, INDC(NDS)-0833, 2021, and for Bi arXiv:2503.19488). A site's number counts its element's sites in the structure's order. The gradients are calculated with harder PAW data than usual, which can change the gradients at elements other than Bi by about a tenth.", "Spin–orbit coupling is left out, which can move the gradients at and beside Bi and Te. In our tests it moved some heavy elements' by next to nothing, and Bi's in Bi₂Se₃ by over half."], "caution": "Some of these results are doubtful; see the notes after them.", "values": {"sites": {"La1": {"Vzz_1e21_V_per_m2": -1.16, "asymmetry": 0.2, "isotope": "139La", "quadrupole_coupling_size_MHz": 5.76, "highest_NQR_line_MHz": 1.23}, "La2": {"Vzz_1e21_V_per_m2": 1.25, "asymmetry": 0.46, "isotope": "139La", "quadrupole_coupling_size_MHz": 6.24, "highest_NQR_line_MHz": 1.31}, "Ge": {"Vzz_1e21_V_per_m2": 1.12, "asymmetry": 0.33, "isotope": "73Ge", "quadrupole_coupling_size_MHz": 5.33, "highest_NQR_line_MHz": 0.88}, "Bi": {"Vzz_1e21_V_per_m2": 5.06, "asymmetry": 0.63, "Vzz_axis": "at 52° to its shortest bond (to La)", "isotope": "209Bi", "quadrupole_coupling_size_MHz": 51.6, "highest_NQR_line_MHz": 8.31}, "Te1": {"Vzz_1e21_V_per_m2": -1.7, "asymmetry": 0.83}, "Te2": {"Vzz_1e21_V_per_m2": 2.59, "asymmetry": 0.66}}}, "structure": {"cell": {"a": 7.924, "b": 4.557, "c": 7.939, "beta": 109.3}, "sites": [["La", "2m", 0.2374, 0, 0.7589], ["La", "2n", 0.2306, 0.5, 0.2322], ["Ge", "1a", 0, 0, 0], ["Bi", "1f", 0, 0.5, 0.5], ["Te", "1e", 0.5, 0.5, 0], ["Te", "1g", 0.5, 0, 0.5]], "relaxed_in": "r²SCAN+rVV10", "starting_structure": "a calculated one from the Alexandria database"}, "ground_state": {"method": "r²SCAN+rVV10", "program": "dft", "energy_above_hull_meV_per_atom": 15, "magnetic_order": "none"}, "notes_on_the_results": {"notes": ["By Löwdin's projections, Bi's p orbital along the axis of Vzz holds 1.29 electrons, and the two across it 1.27 each on average. These counts move charge from anions to cations, so they compare only between sites with like neighbours, and to about 0.03 electron. In our tests an imbalance of under 0.2 electron followed the gradient poorly.", "At La1, La2, Ge, Te1 and Te2, a coarser mesh of k-points may change the gradient by up to a quarter, or by 0.04 × 10²¹ V/m² where it is small.", "Where the asymmetry is near 1, Vzz's sign and axis say little."]}, "run_times": {"this_property": ["r²SCAN+rVV10 single point with electric field gradients, 2 runs (8 atoms, 800 eV cutoff): 62 s (686 k-points) and 1.8 min (1,458 k-points) on 16 vCPUs (AMD EPYC).", "r²SCAN+rVV10 single point (8 atoms, 336 k-points): 22 s on 16 vCPUs (AMD EPYC).", "Together these used 51 vCPU-minutes."]}}